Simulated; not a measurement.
{"formula": "CuAg2Zn3", "space_group": "C2/m", "property": "orbital make-up of the electronic states", "method": {"name": "r²SCAN, with Löwdin's projections of the states", "program": "our DFT code", "known_error": "In our tests on 61 crystals, our DFT code and VASP agreed within 0.05 eV on a centre and 1 point on a share nine times in ten, but another choice of orbitals often changes a share by 10 to 60% of itself, and typically moves a centre by 0.1 eV, or by 0.3 for an early metal's d and 0.7 for a metal's p."}, "notes": ["Our DFT code projects the states on free atoms' orbitals, made orthogonal by Löwdin's method, and our own script averages over energy, so counts and shares are approximate.", "A shell's centre is the mean energy of the middle 80% of its filled states, over all its element's atoms, and its marks are the means around their 10% and 90% points. Its count includes its share of the bonds, so a formally empty shell has one too.", "In our tests against measurement (in arXiv:1505.05245 and arXiv:2007.11150), r²SCAN put the d states of Zn and Cd 1.6 to 3.2 eV too high.", "Energies are from the Fermi level, and states are counted down to −12 eV, or −17 for Zn 3d. A shell may have gaps between its marks, so its centre is a mean and needn't be a level. Weight in a distant band can pull a mark far out, and the centre too.", "Densities of states are of both spins, and are converged to about 5%, except beside narrow peaks and in dips. Those at the Fermi level are averaged over about 0.1 eV, so beside a steep edge they take in its tail."], "caution": "Some of these results are doubtful; see the notes after them.", "structure": {"cell": {"a": 4.812, "b": 8.414, "c": 8.882, "beta": 100.99}, "sites": [["Cu", "4g", 0, 0.3327, 0], ["Ag", "2a", 0, 0, 0], ["Ag", "2d", 0, 0.5, 0.5], ["Ag", "4h", 0, 0.1658, 0.5], ["Zn", "4i", 0.2692, 0, 0.7619], ["Zn", "8j", 0.2451, 0.3255, 0.7616]], "relaxed_in": "r²SCAN", "starting_structure": "a calculated one from the Alexandria database"}, "values": {"filled_shells": {"Cu 3d": {"electrons_per_atom": 9.8, "centre_eV": -3.14, "lower_mark_eV": -4.2, "upper_mark_eV": -2.3}, "Ag 4d": {"electrons_per_atom": 9.9, "centre_eV": -5.4, "lower_mark_eV": -6.9, "upper_mark_eV": -4.0}, "Zn 3d": {"electrons_per_atom": 10.0, "centre_eV": -7.81, "lower_mark_eV": -8.3, "upper_mark_eV": -7.1}}, "states_at_the_fermi_level_per_eV_per_atom": 0.26, "mean_states_per_eV_per_atom_in_ranges_from_the_fermi_level": {"−1.5 to 0 eV": 0.26, "−0.3 to 0 eV": 0.27, "0 to 0.3 eV": 0.26, "0 to 1.5 eV": 0.24}, "shares_at_the_fermi_level_percent": {"Cu 3d": 5, "Ag 4d": 4, "Zn 3d": 1, "the rest": 90}, "states_at_the_fermi_level_per_eV_per_atom_of_its_element": {"Cu 3d": 0.072, "Ag 4d": 0.035, "Zn 3d": 0.005}}, "ground_state": {"method": "r²SCAN", "program": "our DFT code", "energy_above_hull_meV_per_atom": 70, "magnetic_order": "none"}, "notes_on_the_results": {"notes": ["Within 1.5 eV of the Fermi level the density of states, per eV and atom and averaged over about 0.1 eV, is highest (0.30) at the lower end of that range. Within 1.5 eV of the Fermi level it is lowest (0.20) at +0.95 eV.", "The rest of the states lies in shells that aren't named, such as most elements' outer s, or in no orbital, as between the atoms. At the Fermi level it is so large that the named shells are a poor description. Most metals' empty p shells aren't projected on, so their neighbours' counts and shares take in part of that weight."]}, "run_times": {"this_property": ["Our DFT code, r²SCAN single point with density of states (12 atoms, 324 k-points, 2,048-point k-mesh for the density of states): 1.8 min on 16 vCPUs (Intel Xeon)."]}}